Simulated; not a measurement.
{"formula": "NaPO3NH3", "space_group": "P6_3", "property": "spin–orbit splittings at the band edges", "method": {"name": "r²SCAN with spin–orbit coupling", "program": "dft", "known_error": "In our tests on 11 semiconductors with no atom heavier than tellurium, r²SCAN's split-off energies were typically 5% under the measured ones (in Carrier and Wei, arXiv:cond-mat/0403409), while its gaps are usually too narrow, and its spin splittings have had only one test against measurement (Sakano et al., arXiv:1205.3005)."}, "notes": ["The bands, and so the gap, were made self-consistent with spin–orbit coupling, with no atom moved.", "The remaining notes are on the crystal's structure and ground state.", "The gap in r²SCAN is typically 20 to 30% too narrow, by our tests."], "structure": {"cell": {"a": 5.743, "c": 5.995}, "sites": [["Na", "2a", 0, 0, 0], ["P", "2b", "1/3", "2/3", 0.1901], ["O", "6c", 0.1495, 0.3739, 0.2485], ["N", "2b", "1/3", "2/3", 0.8923], ["H", "6c", 0.1549, 0.6473, 0.8314]], "relaxed_in": "r²SCAN", "starting_structure": "a calculated one from the Materials Project"}, "values": {"r²SCAN_gap_without_the_coupling_eV": 5.9, "r²SCAN_gap_with_the_coupling_eV": 5.9, "valence_top_at": "Γ", "conduction_bottom_at": "Γ", "valence_spin_splitting_meV": 0, "valence_spin_splitting_coefficient_α_eV_Å": "under 0.05", "conduction_spin_splitting_meV": 0, "conduction_spin_splitting_coefficient_α_eV_Å": "under 0.05"}, "ground_state": {"method": "r²SCAN", "program": "dft", "energy_above_hull_meV_per_atom": 0, "magnetic_order": "none"}, "notes_on_the_results": {"notes": ["Without the coupling, neither edge is a threefold level that lies clear of the other bands, so no split-off energy is given.", "Spins at the valence edge: the band's two branches lie within 1 meV of each other. Near Γ they have no splitting that is linear in k, or one with a coefficient under 0.05 eV Å. The fit gives about 0.011, which is too small to be resolved here.", "Spins at the conduction edge: the band's two branches lie within 1 meV of each other. Near Γ they have no splitting that is linear in k, or one with a coefficient under 0.05 eV Å."]}, "run_times": {"this_property": ["r²SCAN+SOC single point with band energies (18 atoms, 4×4×4 k-mesh, with a search for the band edges over many further k-points): 17 s on 16 vCPUs (AMD EPYC)."]}}